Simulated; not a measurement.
{"formula": "MgZr6Al", "space_group": "P4/mmm", "property": "relaxed structure and formation energy", "method": {"name": "r²SCAN", "program": "dft", "known_error": "On alloys and other crystals with few anions or none in our tests, it missed measured formation enthalpies by 0.05 eV per atom and volumes by 1.5% on average. Its competing phases and elements may have used any of our builds. Put on one zero, their energies agreed within 0.13 meV per atom in nine of ten, but about one magnetic run in fifty ended in another state."}, "notes": ["A learned potential took the relaxation's first steps, and DFT finished it. No distortion of lower symmetry was looked for, except any that an order of spins or orbitals brings, so the crystal may be unstable against one.", "The hull is built from a list of measured and predicted phases of these elements, in the same method. Most of those were relaxed by a learned potential and then loosely by DFT, which in a few left the potential's cell as it was.", "In our tests the cohesive energies of 22 transition metals missed by 0.4 eV per atom on average, and a compound carries its elements' errors in proportion.", "The states at the Fermi level are averaged over about 0.1 eV.", "A label such as Zr1 counts that element's sites, in the structure's order.", "The formation energy is relative to hcp Mg, ω-Zr (lower in r²SCAN than its usual form) and fcc Al.", "Our list of phases has no other structure of this formula, so none was compared."], "values": {"formation_energy_eV_per_atom": -0.139, "energy_above_hull_meV_per_atom": 21, "cohesive_energy_eV_per_atom": 5.07, "band_gap_eV": 0.0, "states_at_fermi_level_per_eV_per_atom": 0.86, "unenhanced_sommerfeld_coefficient_mJ_per_K2_per_mol_of_atoms": 2.03, "density_g_per_cm3": 5.72, "volume_Å3_per_atom": 21.71, "magnetic_order": "none", "dimensions_of_bonding": 3, "is_polar": false, "nearest_neighbours_Å": {"Zr–Al": 3.08, "Zr–Zr": 3.08, "Mg–Zr": 3.13}, "neighbours": {"Mg": "12 Zr (4 at 3.13 and 8 at 3.18 Å) [cuboctahedron]", "Zr1": "4 Mg at 3.13 Å and 8 Zr at 3.18 Å [cuboctahedron]", "Zr2": "8 Zr at 3.08 Å and 4 Al at 3.13 Å [cuboctahedron]", "Zr3": "8 Zr (2 at 3.08, 4 at 3.13 and 2 at 3.18 Å), 2 Al at 3.08 Å and 2 Mg at 3.18 Å [cuboctahedron]", "Al": "12 Zr (8 at 3.08 and 4 at 3.13 Å) [cuboctahedron]"}, "lowest_mixture_of_other_formulas": [{"formula": "Zr3Al", "space_group": "Pm-3m", "share_of_atoms": 0.5, "formation_energy_eV_per_atom": -0.309, "structure_is_from": "the Materials Project"}, {"formula": "MgZr", "space_group": "P4/nmm", "share_of_atoms": 0.25, "formation_energy_eV_per_atom": -0.023, "structure_is_from": "OQMD"}, {"formula": "Zr", "share_of_atoms": 0.25}], "energy_above_that_mixture_meV_per_atom": 21}, "structure": {"cell": {"a": 4.434, "c": 8.835}, "sites": [["Mg", "1a", 0, 0, 0], ["Zr", "1c", 0.5, 0.5, 0], ["Zr", "1d", 0.5, 0.5, 0.5], ["Zr", "4i", 0, 0.5, 0.2573], ["Al", "1b", 0, 0, 0.5]], "relaxed_in": "r²SCAN", "before_relaxation": {"source": "a calculated one from the Alexandria database", "space_group": "P4/mmm", "cell": {"a": 4.438, "c": 8.842}, "sites": [["Mg", "1a", 0, 0, 0], ["Zr", "1c", 0.5, 0.5, 0], ["Zr", "1d", 0.5, 0.5, 0.5], ["Zr", "4i", 0, 0.5, 0.2571], ["Al", "1b", 0, 0, 0.5]]}}, "notes_on_the_results": {"notes": ["The relaxed crystal is itself among the listed phases, one from Alexandria.", "No lower state came from starting with parallel or opposed spins. The first, coarse run had moments, which died in the relaxation."]}, "run_times": {"relaxation_and_ground_state": ["The learned potential PET-MAD, first guess at the structure, which DFT may not use (8 atoms): 13 s on 4 vCPUs (Intel Xeon).", "r²SCAN single point, 11 runs (8 atoms): from 7 s (192 k-points, light settings) to 20 s (192 k-points, spin-polarised, light settings) on 4 vCPUs (AMD EPYC), summing to 2.7 min.", "r²SCAN relaxation, 2 runs (8 atoms, 216 k-points, spin-polarised, 5 steps): 11 to 15 s each on 16 vCPUs.", "r²SCAN single point with band energies (8 atoms, 294 k-points, bands at 144 k-points): 5 s on 16 vCPUs (AMD EPYC).", "Together these used 20 vCPU-minutes."]}}